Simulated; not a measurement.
{"reaction": "ZrCl3(NHMe) → ZrHCl3 + HN=CH2", "what": "β-Hydride elimination from NHMe in trichloro(methylamido)zirconium, in the gas", "ligands": {"NHMe": "methylamido"}, "about": "Each species is calculated as one uncharged molecule in vacuum, in its lowest form found, whatever its form in a real solid, liquid or vapour. Molecules are chosen to fill series, and some have never been made.", "series": ["β-Hydride elimination from NHMe in MCl3(NHMe), in the gas", "β-Hydride elimination from X in ZrCl3X, in the gas", "β-Hydride elimination from NHMe in Zr(NHMe)Z3, in the gas"], "method": {"program": "The DFT code, in Gaussian basis sets, with all electrons and scalar relativity (X2C).", "structures": "Shapes, conformers and spins were searched with the learned potential OrbMol-v2. The lowest few of each spin were then relaxed in PBE0-D3(BJ), which also gave the harmonic vibrations. That used x2c-TZVPPall on C and H, and the energies' basis on other atoms.", "energies": "Single points on those structures, each with a search for lower electronic states, in x2c-TZVPPall (quadruple zeta from K on) with added diffuse functions, and with no counterpoise correction. Open shells are unrestricted, and so is a singlet where that lowers it. Each species has the spin that is lowest in ωB97M-V, which is the main method. ωB97M(2) is a double hybrid.", "CCSD(T)": "On restricted Hartree–Fock orbitals, in x2c-TZVPPall, plus MP2's change on going to x2c-QZVPPall with added diffuse functions. Hf to Hg instead have cc-pwCVTZ-PP and cc-pwCVQZ-PP, with core potentials. The valence is correlated, with any shells just under it, and the rest is frozen. It isn't extrapolated to a complete basis.", "thermal_terms": "An ideal gas at 1 bar, of rigid rotors with PBE0-D3(BJ)'s unscaled harmonic vibrations. The entropy of modes under about 100 cm⁻¹ is damped by Grimme's formula. Only one conformer counts, so entropies and free energies of floppy molecules are rough. All the methods share these terms, and the spin–orbit shift.", "charges_and_bond_orders": "Intrinsic charges and spin populations come from the DFT code's own form of intrinsic atomic orbitals, and bond orders are Wiberg–Mayer indices in similar orbitals.", "spin_orbit_coupling": "Its shift is that of self-consistent two-component PBE0, in a triple-zeta basis with spin–orbit core potentials on heavy atoms. A light degenerate radical has its first-order lowering instead, and a free F, Cl or Br atom has its hydride's shift plus that lowering (an atom's from the DFT code's built-in PBE atom)."}, "check_against_measurements": "This kind of step is unchecked, as the check had no such case. On 16 measured enthalpies of reductive elimination (of H2, CH4, SiH4 or a halogen, mostly from groups 13 and 14), ωB97M-V is off by a mean of 11 kJ/mol (3.7%), and passes the marks that were set beforehand.", "check_of_the_search": "Of 139 random reactions that were searched again, with 2.5 times the effort and other random starts, 0 of 263 species and 2 of 32 saddles came out over 4 kJ/mol lower. The largest fall in a barrier was 41 kJ/mol (13%). The reaction enthalpies moved by a mean of 0.1 kJ/mol (0.04%). That leaves out 1 whose repeat hadn't ended.", "products_less_reactants": {"enthalpy_at_298_K_kJ_per_mol": {"ωB97M-V": 235.3, "PBE0-D3(BJ)": 251.6, "r²SCAN-D4": 248.9, "ωB97M(2)": 241.1, "CCSD(T)": 235.3}, "agreement": "The 5 values agree on its sign. They span 16 kJ/mol, or 7% of ωB97M-V's.", "its_parts_kJ_per_mol": {"ωB97M-V electronic energy": 253.7, "spin–orbit shift": 0.0, "PBE0-D3(BJ) zero-point energy": -19.3, "heating to 298 K": 0.9}, "PBE0-D3(BJ)_entropy_at_298_K_J_per_mol_K": 150, "ωB97M-V_Gibbs_energy_at_1_bar_kJ_per_mol": {"298 K": 190, "500 K": 158, "700 K": 126}, "D3(BJ)_dispersion's_part_of_PBE0's_value_kJ_per_mol": 10.2}, "barrier": {"path": "One step, in the reactant's spin, in which a hydrogen moves from the ligand's β carbon to the centre, through a four-membered ring. No other mechanism was searched, and one may be faster.", "search": "It's the lowest found in 16 tries with the learned potential OrbMol-v2, refined in PBE0-D3(BJ). It was followed downhill to both sides in PBE0-D3(BJ) too.", "check_against_measurements": "This reaction counts as unchecked, as the check had too few cases like it. A check on 9 measured activation energies (of β-hydride elimination from alkyls of B, Al and Ga, and of the decay of SiH4, Si2H6 and GeH4) missed its marks, as only 5 gave a saddle in PBE0. With ωB97M-V added for such saddles, 9 of the same cases give one, and ωB97M-V is off by a mean of 10 kJ/mol (6.3%), and most on Si2H6, whose saddle lies under its products. Its changes between like molecules are 83% off, and too few are clear for a verdict.", "notes": ["In enthalpy the saddle lies below the separate products, so parting those takes more than this barrier."], "from_the_separate_reactants_to_the_saddle_without_tunnelling": {"enthalpy_at_298_K_kJ_per_mol": {"ωB97M-V": 180.6, "PBE0-D3(BJ)": 191.6, "r²SCAN-D4": 186.0, "ωB97M(2)": 185.0, "CCSD(T)": 181.8}, "agreement": "The 5 values agree on its sign. They span 11 kJ/mol, or 6% of ωB97M-V's.", "its_parts_kJ_per_mol": {"ωB97M-V electronic energy": 194.4, "spin–orbit shift": 0.0, "PBE0-D3(BJ) zero-point energy": -11.5, "heating to 298 K": -2.2}, "PBE0-D3(BJ)_entropy_at_298_K_J_per_mol_K": -12, "ωB97M-V_Gibbs_energy_at_1_bar_kJ_per_mol": {"298 K": 184, "500 K": 185, "700 K": 187}, "D3(BJ)_dispersion's_part_of_PBE0's_value_kJ_per_mol": -1.5}, "saddle_in_PBE0-D3(BJ)": {"imaginary_wavenumber_cm⁻¹": 215, "breaking": [{"bond": "C–H", "length_Å": 2.169, "order": 0.11}, {"bond": "Zr–N", "length_Å": 2.34, "order": 0.37}], "forming": [{"bond": "Zr–H", "length_Å": 1.868, "order": 0.72}], "moving_hydrogen's_intrinsic_charge_e": -0.26, "centre's_intrinsic_charge_e": 1.23, "atoms_Å": "Zr 0.000 0.000 0.000; Cl -0.880 1.501 -1.602; Cl 0.317 0.475 2.269; Cl 2.195 -0.228 -0.786; C -2.178 -1.694 0.525; N -2.270 -0.423 0.380; H -0.178 -1.835 -0.300; H -2.714 -2.416 -0.093; H -1.627 -2.092 1.373; H -2.853 -0.150 -0.406"}}, "rates": {"method": "Transition-state theory for this one path, with no tunnelling or recrossing. It's capped where the step or its reverse would outrun the collisions of hard spheres 5 Å across. It's the forward rate alone, in the high-pressure limit, so a small molecule at a reactor's pressure can be far slower, and a surface far faster. The rates aren't checked against measurements, and an error of 10 kJ/mol changes one 8-fold at 300 °C. The methods share their entropies, whose error can be tenfold too, and isn't in the spread.", "200 °C": {"log10_of_the_rate_per_s": {"ωB97M-V": -8.1, "PBE0-D3(BJ)": -9.9, "r²SCAN-D4": -9.6, "ωB97M(2)": -8.7, "CCSD(T)": -8.1}, "spread_across_methods_in_powers_of_ten": 1.8, "in_ωB97M-V": {"set_by": "the products' parting", "ΔH_kJ_per_mol": 234, "log10_of_the_prefactor_of_exp(−ΔH/RT)_per_s": 17.7}}, "300 °C": {"log10_of_the_rate_per_s": {"ωB97M-V": -3.9, "PBE0-D3(BJ)": -5.0, "r²SCAN-D4": -4.8, "ωB97M(2)": -4.3, "CCSD(T)": -4.0}, "spread_across_methods_in_powers_of_ten": 1.2, "in_ωB97M-V": {"set_by": "the saddle", "ΔH_kJ_per_mol": 179, "log10_of_the_prefactor_of_exp(−ΔH/RT)_per_s": 12.5}}, "400 °C": {"log10_of_the_rate_per_s": {"ωB97M-V": -1.3, "PBE0-D3(BJ)": -2.2, "r²SCAN-D4": -1.7, "ωB97M(2)": -1.7, "CCSD(T)": -1.4}, "spread_across_methods_in_powers_of_ten": 0.9, "in_ωB97M-V": {"set_by": "the saddle", "ΔH_kJ_per_mol": 179, "log10_of_the_prefactor_of_exp(−ΔH/RT)_per_s": 12.6}}}, "species": [{"species": "ZrCl3(NHMe)", "name": "trichloro(methylamido)zirconium", "formula": "CH4Cl3NZr", "spin": "singlet", "starts_relaxed": {"by the learned potential": 16, "by DFT, until clearly higher": 1}, "in_PBE0-D3(BJ)": {"bonds_to_the_centre": [{"ligand": "Cl", "count": 3, "distances_Å": {"Zr–Cl": 2.338}, "bond_order": 1.02, "relaxed_force_constant_N_per_m": 231, "ligand's_intrinsic_charge_e": -0.36}, {"ligand": "NHMe", "count": 1, "distances_Å": {"Zr–N": 1.978}, "bond_order": 1.17, "relaxed_force_constant_N_per_m": 355, "ligand's_intrinsic_charge_e": -0.2}], "angles_degrees": {"Cl–Zr–Cl": [109, 114], "Cl–Zr–N": [107]}, "centre's_charge_e": {"intrinsic": 1.32, "Bader": 2.38}, "dipole_moment_D": 3.28, "highest_filled_level_eV": -7.83, "orbital_gap_eV": 5.73, "zero_point_energy_kJ_per_mol": 149.7, "entropy_at_298_K_J_per_mol_K": 422, "strongest_harmonic_infrared_bands_[cm⁻¹,km/mol]": [[401, 71], [419, 121], [493, 118], [609, 91], [1105, 86]], "atoms_Å": "Zr 0.000 0.000 0.000; Cl -0.613 2.026 -0.994; Cl 0.769 0.226 2.206; Cl 1.597 -1.206 -1.227; C -1.658 -2.464 0.630; N -1.627 -1.122 0.077; H -0.664 -2.744 0.990; H -1.951 -3.204 -0.120; H -2.341 -2.533 1.481; H -2.528 -0.818 -0.270"}}, {"species": "ZrHCl3", "name": "trichlorohydridozirconium", "formula": "HCl3Zr", "spin": "singlet", "starts_relaxed": {"by the learned potential": 16, "by DFT, until clearly higher": 3}, "in_PBE0-D3(BJ)": {"bonds_to_the_centre": [{"ligand": "H", "count": 1, "distances_Å": {"Zr–H": 1.824}, "bond_order": 0.87, "relaxed_force_constant_N_per_m": 175, "ligand's_intrinsic_charge_e": -0.27}, {"ligand": "Cl", "count": 3, "distances_Å": {"Zr–Cl": 2.316}, "bond_order": 1.07, "relaxed_force_constant_N_per_m": 245, "ligand's_intrinsic_charge_e": -0.32}], "angles_degrees": {"Cl–Zr–Cl": [113, 114], "Cl–Zr–H": [105]}, "centre's_charge_e": {"intrinsic": 1.24, "Bader": 2.3}, "dipole_moment_D": 0.15, "highest_filled_level_eV": -9.16, "orbital_gap_eV": 6.48, "zero_point_energy_kJ_per_mol": 25.2, "entropy_at_298_K_J_per_mol_K": 346, "strongest_harmonic_infrared_bands_[cm⁻¹,km/mol]": [[384, 12], [397, 59], [504, 295], [1745, 245]], "atoms_Å": "Zr 0.000 0.000 0.000; H 0.435 -1.769 0.099; Cl 0.145 0.534 -2.249; Cl 1.575 1.089 1.302; Cl -2.151 0.147 0.848"}}, {"species": "HN=CH2", "name": "methanimine", "formula": "CH3N", "smiles": "C=N", "spin": "singlet"}], "run_times": ["search over shapes, conformers and spins, with the learned potential OrbMol-v2, 3 runs (5 to 10 atoms): 16 to 26 s each on 4 vCPUs (AMD EPYC).", "PBE0-D3(BJ) relaxations and vibrations, in the DFT code, 3 runs (5 to 10 atoms): 31 to 377 s each on 4 vCPUs (AMD EPYC).", "single points in four functionals, with PBE0's charges and bond orders, in the DFT code, 4 runs (5 to 10 atoms): 21 to 155 s each on 4 vCPUs (AMD EPYC).", "PBE0 single points without and with spin–orbit coupling, in the DFT code, 4 runs (5 to 10 atoms): 6 to 22 s each on 4 vCPUs (AMD EPYC).", "CCSD(T) in a triple-zeta basis, and MP2 in a quadruple-zeta one, in the DFT code, 2 runs (10 atoms): 95 to 160 s each on 16 vCPUs (AMD EPYC, Intel Xeon).", "CCSD(T) in a triple-zeta basis, and MP2 in a quadruple-zeta one, in the DFT code (5 atoms): 27 s on 8 vCPUs (AMD EPYC).", "CCSD(T) in a triple-zeta basis, and MP2 in a quadruple-zeta one, in the DFT code (5 atoms): 10 s on 4 vCPUs (AMD EPYC).", "search for the saddle point, with the learned potential OrbMol-v2 (10 atoms): 126 s on 4 vCPUs (AMD EPYC).", "PBE0-D3(BJ) saddle search and vibrations, in the DFT code (10 atoms): 616 s on 4 vCPUs (AMD EPYC)."]}